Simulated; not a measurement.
{"formula": "CuAs4S3Cl", "space_group": "Pbcm", "property": "band gap under pressure", "method": {"name": "r²SCAN+rVV10, from cells of slightly less and more volume with the shape and atoms relaxed, at 0 K", "program": "dft", "known_error": "In our tests of r²SCAN on nine mostly stiff crystals without moments, the gap's dE/d ln V was on average 1.0 eV from the measured one and its dE/dP 7 meV per GPa, though a soft crystal's error per GPa can be many times that."}, "notes": ["Its molecules, chains or layers are only weakly bound to one another, so the modulus, and any slope per GPa, is rough.", "The remaining notes are on the crystal's structure and ground state.", "r²SCAN binds monovalent Cu in halides too weakly against divalent Cu and the metal, by 0.3 to 0.5 eV for each Cu atom in our tests against measurement. So it makes the real CuCl, CuBr and CuI unstable, and halides with less Cu too stable.", "r²SCAN+rVV10 puts Cu's and Ag's filled d levels too high, so such a compound's gap is typically 0.6 to 1.1 eV too narrow, and can close."], "values": {"gap_slope_with_pressure_meV_per_GPa": -121, "gap_slope_with_log_volume_eV": 2.01, "least_direct_gap_slope_with_log_volume_eV": 2.01, "hydrostatic_bulk_modulus_GPa": 16.6}, "structure": {"cell": {"a": 10.944, "b": 11.03, "c": 7.141}, "sites": [["Cu", "4c", 0.1954, 0.25, 0], ["As", "4d", 0.2513, 0.7149, 0.25], ["As", "4d", 0.431, 0.4409, 0.25], ["As", "8e", 0.1402, 0.5541, 0.0761], ["S", "4d", 0.4427, 0.6436, 0.25], ["S", "8e", 0.2948, 0.0736, 0.5088], ["Cl", "4d", 0.0556, 0.2353, 0.25]], "relaxed_in": "r²SCAN+rVV10", "starting_structure": "a calculated one from the Materials Project"}, "ground_state": {"method": "r²SCAN+rVV10", "program": "dft", "energy_above_hull_meV_per_atom": 14, "band_gap_eV": 1.74, "magnetic_order": "none"}, "notes_on_the_results": {"notes": ["With 2% less and more volume (steps of 0.02 in ln V), and the shape and atoms relaxed, the pressure changes by +0.36 and −0.30 GPa, which is a bulk modulus of 16.6 GPa. Each 1% of volume changes a by 0.41%, b by 0.35% and c by 0.24%.", "The r²SCAN+rVV10 gap changes by −44 meV when squeezed and by +37 meV when stretched, so dE/d ln V is 2.01 eV and dE/dP is −121.3 meV per GPa.", "The gap stays direct, so the least direct gap has nearly the same slope."]}, "run_times": {"this_property": ["r²SCAN+rVV10 relaxation in a fixed cell, 6 runs (36 atoms, 54 k-points): from 27 s (1 step) to 2.3 min (7 steps) on 16 vCPUs (Intel Xeon), summing to 8.9 min.", "r²SCAN+rVV10 single point with band energies, 3 runs (36 atoms, bands at 19 k-points): from 22 s (16 k-points) to 27 s (12 k-points) on 16 vCPUs (Intel Xeon), summing to 75 s.", "Together these used 2.7 vCPU-hours."]}}